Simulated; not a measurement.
{"series": "recombinative desorption, as the cover of the other sites changes (reaction: F* + H* → HF(g); crystal: Ge; face: (001)-2×1; at the two atoms of one dimer (Ge–F and Ge–H))", "what_changes": "the cover of the other sites", "about": "These values are gathered from the members' own records, and the series may have further members that aren't given here. A pair of members is compared in the methods that have both. The methods disagree on it if two put it in opposite orders, each by more than any stated margin, and it's otherwise too close to tell if one is within that margin. Signs are counted likewise. A percentage is null where the mean size is within the margin. Agreement between methods doesn't show that they're right.", "quantities": [{"quantity": "the barrier from the lowest earlier minimum on the surface to the saddle, in eV", "methods_and_checks": [{"for": ["Cl", "H"], "about": "Plane-wave PAW DFT on slabs in the DFT code, with no zero-point terms. A learned potential proposed the structures, r²SCAN+rVV10 converged them, and any other method is a single point on those. This sort of step missed our check against measurements. Against 6 measured barriers to the desorption of H₂ from Si, Ge and diamond, and of HCl and HBr from Ge, with zero-point terms added and the lowest of our mechanisms for each, r²SCAN+rVV10 was off by 0.33 eV on average (15% of their mean size), and too high in 4. On the same structures the error was 0.34 eV (15%) in HSE06-D3(BJ), 0.43 eV (19%) in rev-vdW-DF2, 0.49 eV (21%) in RPBE. Of 8 differences over 0.3 eV between those cases, r²SCAN+rVV10 had the right sign in 8, and was off by 0.63 eV (39%) on average. Most of the references rest on desorption peaks with an assumed prefactor, and are uncertain by about 15%. The largest misses, on diamond, are each for one mechanism. RPBE has no dispersion term, so can put a state that dispersion binds, as it does a large adsorbed molecule, far too high. The methods' agreement is therefore also counted without it. A value “on a cluster” is a hybrid's on the slab, corrected to the named method on a cluster that is cut from it, and so isn't independent of that hybrid's."}, {"for": ["none"], "about": "Plane-wave PAW DFT on slabs in the DFT code, with no zero-point terms. A learned potential proposed the structures, r²SCAN+rVV10 converged them, and any other method is a single point on those. This sort of step missed our check against measurements. Against 6 measured barriers to the desorption of H₂ from Si, Ge and diamond, and of HCl and HBr from Ge, with zero-point terms added and the lowest of our mechanisms for each, r²SCAN+rVV10 was off by 0.33 eV on average (15% of their mean size), and too high in 4. On the same structures the error was 0.34 eV (15%) in HSE06-D3(BJ), 0.43 eV (19%) in rev-vdW-DF2, 0.49 eV (21%) in RPBE. Of 8 differences over 0.3 eV between those cases, r²SCAN+rVV10 had the right sign in 8, and was off by 0.63 eV (39%) on average. Most of the references rest on desorption peaks with an assumed prefactor, and are uncertain by about 15%. The largest misses, on diamond, are each for one mechanism. RPBE has no dispersion term, so can put a state that dispersion binds, as it does a large adsorbed molecule, far too high. The methods' agreement is therefore also counted without it."}], "members": [{"member": "Cl", "r²SCAN+rVV10": 1.71, "HSE06-D3(BJ)": 1.76, "rev-vdW-DF2": 1.47, "RPBE": 1.56, "ωB97M-V on a cluster": 1.9}, {"member": "H", "r²SCAN+rVV10": 1.78, "HSE06-D3(BJ)": 1.82, "rev-vdW-DF2": 1.53, "RPBE": 1.61, "ωB97M-V on a cluster": 1.97}, {"member": "none", "r²SCAN+rVV10": 1.69, "HSE06-D3(BJ)": 1.73, "rev-vdW-DF2": 1.47, "RPBE": 1.53}], "agreement": {"margin": 0.03, "all methods but RPBE and ωB97M-V on a cluster": {"on_each_member's_sign": {"agree": 3, "disagree": 0}, "on_each_pair's_order": {"agree": 2, "disagree": 0, "too_close_to_tell": 1}}, "all methods": {"on_each_member's_sign": {"agree": 3, "disagree": 0}, "on_each_pair's_order": {"agree": 2, "disagree": 0, "too_close_to_tell": 1}}, "HSE06-D3(BJ) against r²SCAN+rVV10": {"on_each_member's_sign": {"agree": 3, "disagree": 0}, "on_each_pair's_order": {"agree": 2, "disagree": 0, "too_close_to_tell": 1}, "mean_difference": 0.0433, "mean_absolute_difference_as_percent_of_the_mean_size": 2.5, "mean_absolute_difference_in_changes_between_members_as_percent_of_their_mean_size": 11.1}, "rev-vdW-DF2 against r²SCAN+rVV10": {"on_each_member's_sign": {"agree": 3, "disagree": 0}, "on_each_pair's_order": {"agree": 2, "disagree": 0, "too_close_to_tell": 1}, "mean_difference": -0.237, "mean_absolute_difference_as_percent_of_the_mean_size": 13.7, "mean_absolute_difference_in_changes_between_members_as_percent_of_their_mean_size": 33.3}, "RPBE against r²SCAN+rVV10": {"on_each_member's_sign": {"agree": 3, "disagree": 0}, "on_each_pair's_order": {"agree": 2, "disagree": 0, "too_close_to_tell": 1}, "mean_difference": -0.16, "mean_absolute_difference_as_percent_of_the_mean_size": 9.3, "mean_absolute_difference_in_changes_between_members_as_percent_of_their_mean_size": 22.2}, "ωB97M-V on a cluster against r²SCAN+rVV10": {"on_each_member's_sign": {"agree": 2, "disagree": 0}, "on_each_pair's_order": {"agree": 1, "disagree": 0}, "mean_difference": 0.19, "mean_absolute_difference_as_percent_of_the_mean_size": 10.9, "mean_absolute_difference_in_changes_between_members_as_percent_of_their_mean_size": 0.0}}}, {"quantity": "the largest rise on the whole way from the reactants to the products, any desorption included, in eV", "methods_and_checks": [{"for": ["Cl", "H"], "about": "Plane-wave PAW DFT on slabs in the DFT code, with no zero-point terms. A learned potential proposed the structures, r²SCAN+rVV10 converged them, and any other method is a single point on those. This sort of step missed our check against measurements. Against 6 measured barriers to the desorption of H₂ from Si, Ge and diamond, and of HCl and HBr from Ge, with zero-point terms added and the lowest of our mechanisms for each, r²SCAN+rVV10 was off by 0.33 eV on average (15% of their mean size), and too high in 4. On the same structures the error was 0.34 eV (15%) in HSE06-D3(BJ), 0.43 eV (19%) in rev-vdW-DF2, 0.49 eV (21%) in RPBE. Of 8 differences over 0.3 eV between those cases, r²SCAN+rVV10 had the right sign in 8, and was off by 0.63 eV (39%) on average. Most of the references rest on desorption peaks with an assumed prefactor, and are uncertain by about 15%. The largest misses, on diamond, are each for one mechanism. RPBE has no dispersion term, so can put a state that dispersion binds, as it does a large adsorbed molecule, far too high. The methods' agreement is therefore also counted without it. A value “on a cluster” is a hybrid's on the slab, corrected to the named method on a cluster that is cut from it, and so isn't independent of that hybrid's."}, {"for": ["none"], "about": "Plane-wave PAW DFT on slabs in the DFT code, with no zero-point terms. A learned potential proposed the structures, r²SCAN+rVV10 converged them, and any other method is a single point on those. This sort of step missed our check against measurements. Against 6 measured barriers to the desorption of H₂ from Si, Ge and diamond, and of HCl and HBr from Ge, with zero-point terms added and the lowest of our mechanisms for each, r²SCAN+rVV10 was off by 0.33 eV on average (15% of their mean size), and too high in 4. On the same structures the error was 0.34 eV (15%) in HSE06-D3(BJ), 0.43 eV (19%) in rev-vdW-DF2, 0.49 eV (21%) in RPBE. Of 8 differences over 0.3 eV between those cases, r²SCAN+rVV10 had the right sign in 8, and was off by 0.63 eV (39%) on average. Most of the references rest on desorption peaks with an assumed prefactor, and are uncertain by about 15%. The largest misses, on diamond, are each for one mechanism. RPBE has no dispersion term, so can put a state that dispersion binds, as it does a large adsorbed molecule, far too high. The methods' agreement is therefore also counted without it."}], "members": [{"member": "Cl", "r²SCAN+rVV10": 1.71, "HSE06-D3(BJ)": 1.76, "rev-vdW-DF2": 1.47, "RPBE": 1.56, "ωB97M-V on a cluster": 1.9}, {"member": "H", "r²SCAN+rVV10": 1.78, "HSE06-D3(BJ)": 1.82, "rev-vdW-DF2": 1.53, "RPBE": 1.61, "ωB97M-V on a cluster": 1.97}, {"member": "none", "r²SCAN+rVV10": 1.69, "HSE06-D3(BJ)": 1.73, "rev-vdW-DF2": 1.47, "RPBE": 1.53}], "agreement": {"margin": 0.03, "all methods but RPBE and ωB97M-V on a cluster": {"on_each_member's_sign": {"agree": 3, "disagree": 0}, "on_each_pair's_order": {"agree": 2, "disagree": 0, "too_close_to_tell": 1}}, "all methods": {"on_each_member's_sign": {"agree": 3, "disagree": 0}, "on_each_pair's_order": {"agree": 2, "disagree": 0, "too_close_to_tell": 1}}, "HSE06-D3(BJ) against r²SCAN+rVV10": {"on_each_member's_sign": {"agree": 3, "disagree": 0}, "on_each_pair's_order": {"agree": 2, "disagree": 0, "too_close_to_tell": 1}, "mean_difference": 0.0433, "mean_absolute_difference_as_percent_of_the_mean_size": 2.5, "mean_absolute_difference_in_changes_between_members_as_percent_of_their_mean_size": 11.1}, "rev-vdW-DF2 against r²SCAN+rVV10": {"on_each_member's_sign": {"agree": 3, "disagree": 0}, "on_each_pair's_order": {"agree": 2, "disagree": 0, "too_close_to_tell": 1}, "mean_difference": -0.237, "mean_absolute_difference_as_percent_of_the_mean_size": 13.7, "mean_absolute_difference_in_changes_between_members_as_percent_of_their_mean_size": 33.3}, "RPBE against r²SCAN+rVV10": {"on_each_member's_sign": {"agree": 3, "disagree": 0}, "on_each_pair's_order": {"agree": 2, "disagree": 0, "too_close_to_tell": 1}, "mean_difference": -0.16, "mean_absolute_difference_as_percent_of_the_mean_size": 9.3, "mean_absolute_difference_in_changes_between_members_as_percent_of_their_mean_size": 22.2}, "ωB97M-V on a cluster against r²SCAN+rVV10": {"on_each_member's_sign": {"agree": 2, "disagree": 0}, "on_each_pair's_order": {"agree": 1, "disagree": 0}, "mean_difference": 0.19, "mean_absolute_difference_as_percent_of_the_mean_size": 10.9, "mean_absolute_difference_in_changes_between_members_as_percent_of_their_mean_size": 0.0}}}, {"quantity": "the reaction energy, in eV", "methods_and_checks": [{"for": ["Cl", "H"], "about": "Plane-wave PAW DFT on slabs in the DFT code, with no zero-point terms. A learned potential proposed the structures, r²SCAN+rVV10 converged them, and any other method is a single point on those. This sort of step missed our check against measurements. Against 6 measured barriers to the desorption of H₂ from Si, Ge and diamond, and of HCl and HBr from Ge, with zero-point terms added and the lowest of our mechanisms for each, r²SCAN+rVV10 was off by 0.33 eV on average (15% of their mean size), and too high in 4. On the same structures the error was 0.34 eV (15%) in HSE06-D3(BJ), 0.43 eV (19%) in rev-vdW-DF2, 0.49 eV (21%) in RPBE. Of 8 differences over 0.3 eV between those cases, r²SCAN+rVV10 had the right sign in 8, and was off by 0.63 eV (39%) on average. Most of the references rest on desorption peaks with an assumed prefactor, and are uncertain by about 15%. The largest misses, on diamond, are each for one mechanism. RPBE has no dispersion term, so can put a state that dispersion binds, as it does a large adsorbed molecule, far too high. The methods' agreement is therefore also counted without it. A value “on a cluster” is a hybrid's on the slab, corrected to the named method on a cluster that is cut from it, and so isn't independent of that hybrid's."}, {"for": ["none"], "about": "Plane-wave PAW DFT on slabs in the DFT code, with no zero-point terms. A learned potential proposed the structures, r²SCAN+rVV10 converged them, and any other method is a single point on those. This sort of step missed our check against measurements. Against 6 measured barriers to the desorption of H₂ from Si, Ge and diamond, and of HCl and HBr from Ge, with zero-point terms added and the lowest of our mechanisms for each, r²SCAN+rVV10 was off by 0.33 eV on average (15% of their mean size), and too high in 4. On the same structures the error was 0.34 eV (15%) in HSE06-D3(BJ), 0.43 eV (19%) in rev-vdW-DF2, 0.49 eV (21%) in RPBE. Of 8 differences over 0.3 eV between those cases, r²SCAN+rVV10 had the right sign in 8, and was off by 0.63 eV (39%) on average. Most of the references rest on desorption peaks with an assumed prefactor, and are uncertain by about 15%. The largest misses, on diamond, are each for one mechanism. RPBE has no dispersion term, so can put a state that dispersion binds, as it does a large adsorbed molecule, far too high. The methods' agreement is therefore also counted without it."}], "members": [{"member": "Cl", "r²SCAN+rVV10": 1.65, "HSE06-D3(BJ)": 1.44, "rev-vdW-DF2": 1.19, "RPBE": 0.98, "ωB97M-V on a cluster": 1.6}, {"member": "H", "r²SCAN+rVV10": 1.8, "HSE06-D3(BJ)": 1.63, "rev-vdW-DF2": 1.39, "RPBE": 1.19, "ωB97M-V on a cluster": 1.8}, {"member": "none", "r²SCAN+rVV10": 1.63, "HSE06-D3(BJ)": 1.43, "rev-vdW-DF2": 1.24, "RPBE": 1.02}], "agreement": {"margin": 0.03, "all methods but RPBE and ωB97M-V on a cluster": {"on_each_member's_sign": {"agree": 3, "disagree": 0}, "on_each_pair's_order": {"agree": 2, "disagree": 0, "too_close_to_tell": 1}}, "all methods": {"on_each_member's_sign": {"agree": 3, "disagree": 0}, "on_each_pair's_order": {"agree": 2, "disagree": 0, "too_close_to_tell": 1}}, "HSE06-D3(BJ) against r²SCAN+rVV10": {"on_each_member's_sign": {"agree": 3, "disagree": 0}, "on_each_pair's_order": {"agree": 2, "disagree": 0, "too_close_to_tell": 1}, "mean_difference": -0.193, "mean_absolute_difference_as_percent_of_the_mean_size": 11.4, "mean_absolute_difference_in_changes_between_members_as_percent_of_their_mean_size": 23.5}, "rev-vdW-DF2 against r²SCAN+rVV10": {"on_each_member's_sign": {"agree": 3, "disagree": 0}, "on_each_pair's_order": {"agree": 2, "disagree": 0, "too_close_to_tell": 1}, "mean_difference": -0.42, "mean_absolute_difference_as_percent_of_the_mean_size": 24.8, "mean_absolute_difference_in_changes_between_members_as_percent_of_their_mean_size": 41.2}, "RPBE against r²SCAN+rVV10": {"on_each_member's_sign": {"agree": 3, "disagree": 0}, "on_each_pair's_order": {"agree": 2, "disagree": 0, "too_close_to_tell": 1}, "mean_difference": -0.63, "mean_absolute_difference_as_percent_of_the_mean_size": 37.2, "mean_absolute_difference_in_changes_between_members_as_percent_of_their_mean_size": 35.3}, "ωB97M-V on a cluster against r²SCAN+rVV10": {"on_each_member's_sign": {"agree": 2, "disagree": 0}, "on_each_pair's_order": {"agree": 1, "disagree": 0}, "mean_difference": -0.025, "mean_absolute_difference_as_percent_of_the_mean_size": 1.4, "mean_absolute_difference_in_changes_between_members_as_percent_of_their_mean_size": 33.3}}}]}